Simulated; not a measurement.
{"formula": "Sr2AmTaO6", "space_group": "P2_1/c", "property": "refractive index and optical absorption", "method": {"name": "r²SCAN by independent particles, moved to HSE06's gap, without excitons, local fields, phonons or spin–orbit coupling", "program": "dft", "known_error": "We have no test on magnets, and in our tests on 54 other crystals with direct gaps over 1.2 eV, it missed the refractive index measured below the gap by 3% on average."}, "notes": ["Spin–orbit coupling, which is left out, splits a partly filled f shell, and may change the gap and this spectrum markedly.", "The onsets share the error of HSE06's gap. We have no test on such magnets, and in our tests on four magnetic dioxides of actinides HSE06 missed the measured gap by 0.3 eV on average.", "Coordinates of k are in the reciprocal axes of the conventional cell.", "The remaining notes are on the crystal's structure and ground state.", "Rough estimates, from structures that learned potentials relaxed, put some other structures of this formula higher, and DFT didn't calculate them.", "Nearly all the compounds of Am from which the hull is built are copies of like elements' compounds, so a missing competing phase is likelier than usual.", "A partly filled 5f shell has several states in r²SCAN, and a calculation can end in one that is up to 0.1 eV per atom above the lowest, with another gap and another ranking of the magnetic orders. In our tests against measurement, r²SCAN bound trivalent americium too weakly, by about 0.8 eV for each Am atom, and tetravalent by 0.4. So it can make americium divalent where it really isn't.", "The ground state's moments on americium are the spins alone, without the orbital moments that spin–orbit coupling brings. In trivalent americium, the usual kind, the orbital moment cancels the spin, so americium may really have no moment.", "r²SCAN puts the filled 5f levels of americium too high and the empty ones too low, so the real gap may be much wider than r²SCAN's, as it was by 1.5 to 2 eV in our tests of three dioxides.", "The ground state's two gaps alone don't show whether spin–orbit coupling has inverted the bands.", "With spin–orbit coupling a gap in r²SCAN is usually too narrow, unless the bands are inverted, so it needn't be nearer the real one than the gap without.", "r²SCAN can choose the wrong magnetic order, or give one to a crystal that really has none."], "caution": "Some of these results are doubtful; see the notes after them.", "structure": {"cell": {"a": 5.879, "b": 5.986, "c": 10.159, "beta": 125.04}, "sites": [["Sr", "4e", 0.2593, 0.0419, 0.7485], ["Am", "2a", 0, 0, 0], ["Ta", "2d", 0.5, 0, 0.5], ["O", "4e", 0.1772, 0.0383, 0.2704], ["O", "4e", 0.2718, 0.6911, 0.0436], ["O", "4e", 0.3718, 0.2292, 0.0567]], "relaxed_in": "r²SCAN", "starting_structure": "a guess, made by putting other elements into another crystal's structure, with its cell estimated from like compounds, by learned potentials and a fit to DFT's volumes"}, "values": {"refractive_index_at_long_wavelengths": 1.97, "electronic_permittivity": 3.9, "refractive_index_at_589_nm": 2.02, "refractive_index_at_589_nm_by_polarisation": {"nearly perpendicular to the ab plane": 2.01, "at 3° from a": 2.02, "along b": 2.03}, "birefringence_at_long_wavelengths": 0.015, "birefringence_at_589_nm": 0.018, "abbe_number": 23, "onset_of_direct_absorption_at_1_per_μm_eV": 3.18, "onset_above_band_gap_eV": 0.18, "onset_of_direct_absorption_at_10_per_μm_eV": 3.33, "direct_absorption_at_589_nm_per_μm": 0, "efficiency_of_an_ideal_solar_cell_0.5_μm_thick_by_direct_absorption_percent": 2.0}, "ground_state": {"method": "r²SCAN", "program": "dft", "energy_above_hull_meV_per_atom": 4, "magnetic_order": "ferromagnetic", "kind_of_order_is_decided_in_this_method": false}, "notes_on_the_results": {"notes": ["Every transition is moved up by 2.54 eV, which makes the least direct gap 3.14 eV, as in HSE06. The band gap in HSE06 is 3.00 eV, and without phonons nothing is absorbed between the two.", "The transition across r²SCAN's least direct gap, at the zone-boundary point k = (0.5, 0, 0), is forbidden or nearly so: its Kane energy 2|p|²/m is under 0.01 eV. No transition at that point up to 3.0 eV higher has a mean Kane energy of 1 eV.", "The polarisations' onsets lie close together: their spread, from where one reaches 1 per μm to where all do, is 0.03 eV.", "Up to 10 eV, the mean ε₂, smoothed by 0.1 eV, has peaks of 1.7 at 3.4 eV, 1.7 at 5.7 eV, 1.2 at 6.7 eV and 6.0 at 8.6 eV.", "Sunlight (AM1.5G) offers 1.9 mA/cm² above the band gap of 3.00 eV, of which a film 500 nm thick on a mirror, with no reflection at its front, absorbs 0.8 by direct transitions. With only the radiative loss of a perfect absorber with that gap, a film's efficiency would be 2.0%. That is as uncertain as the absorption near the edge.", "The shift exceeds the gap that it corrects, so the strength of the absorption near the edge is uncertain. Where that absorption is strong, the index is uncertain too, even at long wavelengths. In a magnet one shift for all transitions is crude, and those within an ion's own shell, which colour many such crystals, are missing. With Am, spin–orbit coupling could lower the edge by anything from almost nothing to about 1.2 eV, and no value from this spectrum is corrected for that. If p, d or f levels of Am form a band edge, spin–orbit coupling mixes them, which can brighten a weak or forbidden transition, though not one that parity forbids. r²SCAN misplaces the f levels of Am, so the transitions from or to them are unreliable.", "The remaining notes are on the crystal's structure and ground state.", "The magnetic order is undecided, since the lowest states are too close to rank with confidence.", "The gap depends on the order: in r²SCAN and on the same k-points, another state, with opposed spins and no net moment, has a gap that is 0.07 eV wider."]}, "run_times": {"this_property": ["HSE06 single point with band energies, 2 runs (20 atoms, 24 k-points, bands at 5 k-points, spin-polarised): 8.7 to 10 min each on 16 vCPUs (Intel Xeon).", "PBEsol+U single point, 2 runs (20 atoms, 8 k-points, spin-polarised): 27 to 57 s each on 4 vCPUs (Intel Xeon).", "PBEsol+U search for the lowest filling of the orbitals (20 atoms, 8 k-points, spin-polarised, light settings): 1.9 min on 4 vCPUs (Intel Xeon).", "r²SCAN single point with independent-particle optics, 2 runs (20 atoms, 140 k-points, spin-polarised): 55 s (1 k-point for the optics, 81 empty bands) and 25 min (116 empty bands, k·p interpolation between the k-points) on 16 vCPUs.", "Together these used 12 vCPU-hours."]}}